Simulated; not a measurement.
{"formula": "IrIn3F", "space_group": "Cmmm", "property": "orbital make-up of the electronic states", "method": {"name": "r²SCAN+rVV10, with Löwdin's projections of the states", "program": "our DFT code", "known_error": "In our tests on 61 crystals, our DFT code and VASP agreed within 0.05 eV on a centre and 1 point on a share nine times in ten, but another choice of orbitals often changes a share by 10 to 60% of itself, and typically moves a centre by 0.1 eV, or by 0.3 for an early metal's d and 0.7 for a metal's p."}, "notes": ["Our DFT code projects the states on free atoms' orbitals, made orthogonal by Löwdin's method, and our own script averages over energy, so counts and shares are approximate.", "A shell's centre is the mean energy of the middle 80% of its filled states, over all its element's atoms, and its marks are the means around their 10% and 90% points. Its count includes its share of the bonds, so a formally empty shell has one too.", "What a shell has below the lowest energy that is counted, as in the 2s bands of N, O and F, is left out, so its count can be short.", "Energies are from the Fermi level, and states are counted down to −12 eV, or −17 for In 5s. A shell may have gaps between its marks, so its centre is a mean and needn't be a level. Weight in a distant band can pull a mark far out, and the centre too.", "Densities of states are of both spins, and are converged to about 5%, except beside narrow peaks and in dips. Those at the Fermi level are averaged over about 0.1 eV, so beside a steep edge they take in its tail.", "The rest of the states lies in shells that aren't named, such as most elements' outer s, or in no orbital, as between the atoms. Most metals' empty p shells aren't projected on, so their neighbours' counts and shares take in part of that weight.", "These states are calculated without spin–orbit coupling, which would split In 5p and Ir 5d."], "structure": {"cell": {"a": 10.19, "b": 10.235, "c": 5.072}, "sites": [["Ir", "4i", 0, 0.2494, 0], ["In", "2a", 0, 0, 0], ["In", "2b", 0.5, 0, 0], ["In", "4e", 0.25, 0.25, 0], ["In", "4j", 0, 0.3101, 0.5], ["F", "4h", 0.3732, 0, 0.5]], "relaxed_in": "r²SCAN+rVV10", "starting_structure": "a calculated one from the Open Quantum Materials Database"}, "values": {"filled_shells": {"Ir 5d": {"electrons_per_atom": 8.2, "centre_eV": -2.51, "lower_mark_eV": -4.0, "upper_mark_eV": -1.6}, "In 5s": {"electrons_per_atom": 1.3, "centre_eV": -4.79, "lower_mark_eV": -7.5, "upper_mark_eV": -1.9}, "In 5p": {"electrons_per_atom": 1.4, "centre_eV": -2.84, "lower_mark_eV": -6.4, "upper_mark_eV": -0.4}, "F 2p": {"electrons_per_atom": 5.6, "centre_eV": -4.66, "lower_mark_eV": -6.3, "upper_mark_eV": -3.3}}, "states_at_the_fermi_level_per_eV_per_atom": 0.29, "mean_states_per_eV_per_atom_in_ranges_from_the_fermi_level": {"−1.5 to 0 eV": 0.29, "−0.3 to 0 eV": 0.3, "0 to 0.3 eV": 0.27, "0 to 1.5 eV": 0.14}, "shares_at_the_fermi_level_percent": {"In 5p": 73, "Ir 5d": 13, "In 5s": 7, "F 2p": 3, "the rest": 5}, "states_at_the_fermi_level_per_eV_per_atom_of_its_element": {"Ir 5d": 0.18, "In 5s": 0.036, "In 5p": 0.35, "F 2p": 0.043}}, "ground_state": {"method": "r²SCAN+rVV10", "program": "our DFT code", "energy_above_hull_meV_per_atom": 131, "magnetic_order": "none"}, "notes_on_the_results": {"notes": ["Within 1.5 eV of the Fermi level the density of states, per eV and atom and averaged over about 0.1 eV, is highest (0.31) at −0.05 eV. Within 1.5 eV of the Fermi level it is lowest (0.045) at +1.15 eV."]}, "run_times": {"this_property": ["Our DFT code, r²SCAN+rVV10 single point with density of states (10 atoms, 175 k-points, 1,053-point k-mesh for the density of states): 29 s on 16 vCPUs (AMD EPYC)."]}}